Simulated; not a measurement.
{"formula": "SrLaAgS3", "space_group": "C2/m", "property": "band gap", "method": {"name": "HSE06, without phonons or spin–orbit coupling, but for the values that name the coupling", "program": "dft", "known_error": "In our tests on 80 compounds of Cu or Ag, HSE06 missed the measured gap by 0.35 eV on average, and was usually too narrow."}, "notes": ["Coordinates of k are in the reciprocal axes of the conventional cell."], "values": {"band_gap_eV": 1.86, "gap_type": "indirect, but nearly direct", "valence_top_at": "Γ", "conduction_bottom_at": "zone-boundary point k = (1, 0, 0)", "least_direct_gap_eV": 1.87, "least_direct_gap_at": "zone-boundary point k = (1, 0, 0)", "band_gap_with_spin_orbit_eV": 1.85}, "structure": {"cell": {"a": 17.888, "b": 4.085, "c": 8.396, "beta": 104.45}, "sites": [["Ag", "4i", 0.0204, 0, 0.7096], ["Sr", "4i", 0.3707, 0, 0.9302], ["La", "4i", 0.3358, 0, 0.407], ["S", "2a", 0, 0, 0], ["S", "2d", 0, 0.5, 0.5], ["S", "4i", 0.1703, 0, 0.3518], ["S", "4i", 0.177, 0, 0.8358]], "relaxed_in": "r²SCAN+rVV10", "starting_structure": "a calculated one, made by putting other elements into a structure from the Materials Project or the Crystallography Open Database and relaxing it with the learned potential PET-OMat"}, "ground_state": {"method": "r²SCAN+rVV10", "program": "dft", "energy_above_hull_meV_per_atom": 49, "band_gap_eV": 1.28, "magnetic_order": "none"}, "notes_on_the_results": {"notes": ["The gap with spin–orbit coupling is HSE06's, less the 0.01 eV that the coupling takes from the gap in r²SCAN on this structure."]}, "run_times": {"this_property": ["HSE06 single point with band energies (12 atoms, 80 k-points, bands at 4 k-points): 35 s on 16 vCPUs (AMD EPYC).", "r²SCAN single point, 2 runs (12 atoms): 10 s (36 k-points) and 18 s (135 k-points) on 4 vCPUs (AMD EPYC).", "r²SCAN single point with band energies (12 atoms, 36 k-points, bands at 86 k-points): 11 s on 16 vCPUs (AMD EPYC).", "r²SCAN single point with band energies (12 atoms, 36 k-points, bands at 10 k-points): 13 s on 4 vCPUs (AMD EPYC).", "r²SCAN+SOC single point with band energies (12 atoms, 36 k-points, with a search for the band edges over many further k-points): 15 s on 16 vCPUs (AMD EPYC).", "Together these used 19 vCPU-minutes.", "Of these, the runs added for a study of the band edges with spin–orbit coupling (methods run: r²SCAN, r²SCAN+SOC) used 9.7 vCPU-minutes.", "A calculation may also rest on runs that weren't added for it."]}}